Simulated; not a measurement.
{"formula": "Sr2B2S5", "space_group": "P1", "property": "band gap under pressure", "method": {"name": "r²SCAN+rVV10, from cells of slightly less and more volume with the shape and atoms relaxed, at 0 K", "program": "dft", "known_error": "In our tests of r²SCAN on nine mostly stiff crystals without moments, the gap's dE/d ln V was on average 1.0 eV from the measured one and its dE/dP 7 meV per GPa, though a soft crystal's error per GPa can be many times that."}, "notes": ["The remaining notes are on the crystal's structure and ground state.", "The gap in r²SCAN+rVV10 is typically 20 to 30% too narrow, by our tests."], "values": {"gap_slope_with_pressure_meV_per_GPa": -126, "gap_slope_with_log_volume_eV": 2.69, "least_direct_gap_slope_with_log_volume_eV": 1.47, "hydrostatic_bulk_modulus_GPa": 21.3}, "structure": {"cell": {"a": 5.571, "b": 6.089, "c": 7.949, "alpha": 100.59, "beta": 106.74, "gamma": 113.4}, "sites": [["Sr", "1a", 0, 0, 0], ["Sr", "1a", 0.3558, 0.8007, 0.4307], ["B", "1a", 0.2128, 0.2669, 0.5973], ["B", "1a", 0.2888, 0.6614, 0.9748], ["S", "1a", -0.0006, 0.9701, 0.6177], ["S", "1a", -0.029, 0.4783, 0.0048], ["S", "1a", 0.3414, 0.2895, 0.4144], ["S", "1a", 0.3698, 0.5913, 0.7661], ["S", "1a", 0.5559, 0.971, 0.1396]], "relaxed_in": "r²SCAN+rVV10", "starting_structure": "a calculated one from the Alexandria database"}, "ground_state": {"method": "r²SCAN+rVV10", "program": "dft", "energy_above_hull_meV_per_atom": 80, "band_gap_eV": 2.93, "magnetic_order": "none"}, "notes_on_the_results": {"notes": ["With 2% less and more volume (steps of 0.02 in ln V), and the shape and atoms relaxed, the pressure changes by +0.44 and −0.42 GPa, which is a bulk modulus of 21.3 GPa. Each 1% of volume changes a by 0.48%, b by 0.02% and c by 0.11%, and the angles too.", "The r²SCAN+rVV10 gap changes by −50 meV when squeezed and by +57 meV when stretched, so dE/d ln V is 2.69 eV and dE/dP is −126.2 meV per GPa.", "The least direct gap changes by −28 meV when squeezed and by +31 meV when stretched, so its dE/d ln V is 1.47 eV and its dE/dP is −69.1 meV per GPa."]}, "run_times": {"this_property": ["r²SCAN+rVV10 relaxation in a fixed cell, 11 runs (9 atoms, 168 k-points): from 15 s (3 steps) to 29 s (6 steps) on 16 vCPUs (AMD EPYC), summing to 4.0 min.", "r²SCAN+rVV10 single point with band energies, 3 runs (9 atoms, 48 k-points): from 7 s (bands at 96 k-points) to 8 s (bands at 99 k-points) on 16 vCPUs (AMD EPYC), summing to 23 s.", "Together these used 71 vCPU-minutes."]}}